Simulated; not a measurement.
{"formula": "Li5TaO5", "space_group": "C2/c", "property": "electronic permittivity and Born charges", "method": {"name": "HSE06 perturbation theory, with the ions held, on the structure from r²SCAN", "program": "dft", "known_error": "In our tests of HSE06 on 19 crystals without moments, the electronic permittivity was typically 2% from the measured one, and at worst 35% too low."}, "notes": ["The indices and the reflectance, at normal incidence, hold well below the gap and above the vibrations, and the polarisability is by Clausius and Mossotti's relation. A single permittivity is a mean over directions, and the single index and the reflectance follow from the mean electronic permittivity. The principal indices are listed lowest first, and the birefringence is their spread.", "Tensors have x along a and y in the plane of a and b, and a Born tensor is that of the atom at its site's listed position, with a row for each direction of the field. An element's sites are numbered in the structure's order.", "The structure's stability wasn't tested in HSE06.", "The values leave out spin–orbit coupling.", "The remaining notes are on the crystal's structure and ground state.", "In a wide-gap oxide of Ti, V, Nb, Ta, Mo or W, the gap in r²SCAN is typically 0 to 15% below the measured edge of absorption, by our tests."], "caution": "The crystal's structure or ground state is in some doubt; see the notes after the results.", "structure": {"cell": {"a": 5.664, "b": 9.209, "c": 8.971, "beta": 104.5}, "sites": [["Li", "4e", 0, 0.1703, 0.25], ["Li", "8f", 0.1243, 0.3256, 0.0601], ["Li", "8f", 0.1583, 0.1148, 0.5415], ["Ta", "4e", 0, 0.5875, 0.25], ["O", "4e", 0, 0.3855, 0.25], ["O", "8f", 0.1586, 0.3312, 0.6061], ["O", "8f", 0.1871, 0.1127, 0.0883]], "relaxed_in": "r²SCAN", "starting_structure": "a calculated one from the Materials Project"}, "values": {"electronic_permittivity": 2.93, "refractive_index": 1.71, "principal_refractive_indices": [1.68, 1.71, 1.74], "birefringence": 0.06, "reflectance_below_the_gap": 0.069, "electronic_polarisability_Å3_per_formula_unit": 10.6, "electronic_permittivity_tensor": [[2.94, 0, 0.04], [0, 2.82, 0], [0.04, 0, 3.01]], "born_charges_e": [{"site": "Li1", "mean": 1.06, "tensor": [[1.37, 0, -0.01], [0, 1.02, 0], [-0.05, 0, 0.79]]}, {"site": "Li2", "mean": 0.98, "tensor": [[0.81, -0.18, -0.11], [-0.18, 1.02, 0.02], [-0.08, -0.13, 1.12]]}, {"site": "Li3", "mean": 1.13, "tensor": [[1.18, -0.15, 0.08], [-0.13, 1.12, -0.1], [0.11, -0.06, 1.1]]}, {"site": "Ta", "mean": 4.38, "tensor": [[4.7, 0, 0.51], [0, 3.32, 0], [0.46, 0, 5.12]]}, {"site": "O1", "mean": -1.78, "tensor": [[-1.11, 0, -0.1], [0, -2.93, 0], [-0.09, 0, -1.3]]}, {"site": "O2", "mean": -1.94, "tensor": [[-2.16, 0.52, 0.62], [0.5, -1.4, -0.37], [0.59, -0.55, -2.25]]}, {"site": "O3", "mean": -2.01, "tensor": [[-2.31, 0.23, -0.78], [0.18, -1.44, 0.09], [-0.78, 0.2, -2.27]]}]}, "ground_state": {"method": "r²SCAN", "program": "dft", "energy_above_hull_meV_per_atom": 42, "magnetic_order": "none"}, "notes_on_the_results": {"notes": ["The remaining notes are on the crystal's structure and ground state.", "Another structure of this formula, one from the Materials Project in space group C2/m, lies 38 meV per atom below the crystal."]}, "run_times": {"this_property": ["HSE06 single point (22 atoms, 12 k-points): 9 s on 16 vCPUs (AMD EPYC).", "HSE06 DFPT permittivity and Born charges with their ground state (22 atoms, 12 k-points): 3.6 min on 16 vCPUs (AMD EPYC).", "Together these used 60 vCPU-minutes."]}}